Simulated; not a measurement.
{"formula": "Ti2TaSn", "space_group": "Cmcm", "property": "relaxed structure and formation energy", "method": {"name": "r²SCAN", "program": "dft", "known_error": "On alloys and other crystals with few anions or none in our tests, it missed measured formation enthalpies by 0.05 eV per atom and volumes by 1.5% on average. Its competing phases and elements may have used any of our builds. Put on one zero, their energies agreed within 0.13 meV per atom in nine of ten, but about one magnetic run in fifty ended in another state."}, "notes": ["A learned potential took the relaxation's first steps, and DFT finished it. No distortion of lower symmetry was looked for, except any that an order of spins or orbitals brings, so the crystal may be unstable against one.", "The values with spin–orbit coupling rest on a further run, with no atom moved. All the others leave it out.", "The hull is built from a list of measured and predicted phases of these elements, in the same method. Most of those were relaxed by a learned potential and then loosely by DFT, which in a few left the potential's cell as it was.", "In our tests the cohesive energies of 22 transition metals missed by 0.4 eV per atom on average, and a compound carries its elements' errors in proportion.", "The states at the Fermi level are averaged over about 0.1 eV.", "The formation energy is relative to ω-Ti (lower in r²SCAN than its usual form), bcc Ta and grey Sn.", "r²SCAN puts grey tin, the reference for Sn, about 0.1 eV per atom too far below white tin, the metal (against the real difference in Mehl et al., arXiv:2010.07168). So a metal's formation energy can be about 0.1 eV too high for each Sn atom, as our fit to measured intermetallics also finds, with a wide scatter. That changes its energy above the hull only where elemental Sn is a competing phase."], "caution": "Some of these results are doubtful; see the notes after them.", "values": {"formation_energy_eV_per_atom": -0.299, "energy_above_hull_meV_per_atom": 0, "cohesive_energy_eV_per_atom": 5.45, "band_gap_eV": 0.0, "states_at_fermi_level_per_eV_per_atom": 0.86, "unenhanced_sommerfeld_coefficient_mJ_per_K2_per_mol_of_atoms": 2.02, "density_g_per_cm3": 9.17, "volume_Å3_per_atom": 17.89, "magnetic_order": "none", "formation_energy_with_spin_orbit_eV_per_atom": -0.297, "band_gap_with_spin_orbit_eV": 0.0, "states_at_fermi_level_with_spin_orbit_per_eV_per_atom": 0.87, "dimensions_of_bonding": 3, "is_polar": false, "nearest_neighbours_Å": {"Ti–Ta": 2.76, "Ti–Sn": 2.81}, "neighbours": {"Ti": "4 Ta (1 at 2.76, 2 at 2.86 and 1 at 3.00 Å), 4 Sn (1 at 2.81, 2 at 2.87 and 1 at 2.96 Å) and 4 Ti (1 at 3.08, 2 at 3.09 and 1 at 3.18 Å) [anticuboctahedron]", "Ta": "8 Ti (2 at 2.76, 4 at 2.86 and 2 at 3.00 Å), 4 Sn (2 at 3.12 and 2 at 3.14 Å) and 2 Ta at 3.46 Å", "Sn": "8 Ti (2 at 2.81, 4 at 2.87 and 2 at 2.96 Å) and 4 Ta (2 at 3.12 and 2 at 3.14 Å) [anticuboctahedron]"}, "shortest_distances_of_other_pairs_Å": {"Sn–Sn": 3.87}, "lowest_mixture_of_other_formulas": [{"formula": "Ti2Sn", "space_group": "P6_3/mmc", "share_of_atoms": 0.6, "formation_energy_eV_per_atom": -0.382, "structure_is_from": "the Materials Project"}, {"formula": "Ta15Sn", "space_group": "Fm-3", "share_of_atoms": 0.267, "formation_energy_eV_per_atom": -0.055, "structure_is_from": "our own calculations"}, {"formula": "Ti3Sn", "space_group": "Pm-3n", "share_of_atoms": 0.133, "formation_energy_eV_per_atom": -0.344, "structure_is_by_analogy": true}], "energy_above_that_mixture_meV_per_atom": -9}, "structure": {"cell": {"a": 6.264, "b": 9.669, "c": 4.726}, "sites": [["Ti", "8g", 0.2458, 0.1028, 0.25], ["Ta", "4c", 0, 0.3693, 0.25], ["Sn", "4c", 0, 0.8417, 0.25]], "relaxed_in": "r²SCAN", "before_relaxation": {"source": "a calculated one, made by putting other elements into a structure from the Materials Project or the Crystallography Open Database and relaxing it with the learned potential PET-OMat", "space_group": "Cmcm", "cell": {"a": 6.313, "b": 9.68, "c": 4.738}, "sites": [["Ti", "8g", 0.2492, 0.1042, 0.25], ["Ta", "4c", 0, 0.3701, 0.25], ["Sn", "4c", 0, 0.8451, 0.25]]}}, "notes_on_the_results": {"notes": ["Learned potentials relaxed some other structures of this formula and put them higher, and DFT didn't calculate them, so one may still be lower. The nearest is in space group P4/mmm, and is estimated to lie about 35 meV per atom higher.", "The relaxed crystal is itself among the listed phases, one built by analogy with a form of Ti₂NbSn.", "No lower state came from starting with parallel or opposed spins."]}, "run_times": {"relaxation_and_ground_state": ["The learned potential PET-MAD, first guess at the structure, which DFT may not use (8 atoms): 12 s on 4 vCPUs (AMD EPYC).", "r²SCAN single point, 11 runs (8 atoms): from 14 s (72 k-points, spin-polarised) to 49 s (336 k-points, spin-polarised, light settings) on 4 vCPUs (AMD EPYC), summing to 5.0 min.", "r²SCAN single point, 6 runs (spin-polarised, light settings): from 12 s to 24 s (both of those: 8 atoms, 336 k-points) on 16 vCPUs (AMD EPYC), summing to 1.8 min.", "r²SCAN relaxation (8 atoms, 256 k-points, 5 steps): 12 s on 16 vCPUs (AMD EPYC).", "r²SCAN single point with band energies (8 atoms, 336 k-points, bands at 274 k-points): 10 s on 16 vCPUs (AMD EPYC).", "r²SCAN single point with density of states (8 atoms, 126 k-points, 1,008-point k-mesh for the density of states): 21 s on 4 vCPUs (AMD EPYC).", "r²SCAN+SOC single point with density of states (8 atoms, 126 k-points, 1,008-point k-mesh for the density of states): 22 s on 16 vCPUs (AMD EPYC).", "Together these used 63 vCPU-minutes."]}}